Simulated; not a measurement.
{"material": "bilayer AsTeO₄(OH)", "family": "bilayers of layered halides, oxides and other crystals", "design": {"layer": "AsTeO4(OH)"}, "joint": "bilayer AsTeO₄(OH)", "method": "Two layers in vacuum, at 0 K, with their atoms and lattice relaxed in r²SCAN+rVV10 (PAW, 500 eV, and 700 eV for the lattice). They are also pressed up to 1.2 Å closer and relaxed again, and the lower minimum is kept. Stiffnesses are those between the layers' centres of mass, with each plane of atoms free to move as a whole, and that for shear is the mean of two directions. The parted layers keep the joint's lattice. Where a crystal has two unlike gaps that alternate, only one is calculated. Band gaps are found on a k-mesh, where any spin–orbit shift is r²SCAN's, and any shift to HSE06 is interpolated from a mesh that may be coarser. Energies and forces have no spin–orbit coupling or dipole correction. No other stacking, magnetic order or charge-density wave is sought.", "check_against_measurements": {"summary": "The gap was compared with those of 43 bulk crystals (Crystallography Open Database), 36 of them with halogens outermost. On the 40 that gave a value it was 0.02 Å too wide on average, and 0.11 Å off in a change between two of them, against 1.0 Å for predicting none. Only three had gaps under 2 Å, which came out about 0.16 Å too narrow, and without them the error is 0.09 Å against 0.46. All but one had at most 8 atoms in a layer's cell, as only half of the list does. The comparison leaves out hydroxides, which are unchecked, and five layers with pnictogens outermost that had been compared earlier, one of which was 1.1 Å wider than its bulk crystal. The stiffnesses were compared with 13 crystals' each, nearly all from a bulk crystal's elastic constants or vibrations, which needn't be a bilayer's. A change in the shear stiffness was off by a factor of 2.3, against 2.7 for predicting none, and one in the normal stiffness by a factor of 2.6, which is no better than predicting none. Without that same pnictogen the factors are 1.5 and 1.9. The work of separation is unchecked.", "properties": {"gap between the layers": {"bar": "met", "least_change_taken_as_resolved": "0.35 Å"}}, "failed": {"normal stiffness": "an error in a change of 0.96 in the logarithm, against a bar of 0.25 and 0.88 for predicting no change"}}, "start": "The layers began as they lie in a library's structure of the crystal, in space group 14, which a learned potential had relaxed. Their gap began at 0.90 Å. Once relaxed, they were pressed 1.2 Å closer and relaxed again, which led to the same energy, within 0.002 J/m².", "spins": "The calculation has no spin polarisation.", "k_mesh": [12, 9], "values": {"normal_stiffness_GPa_per_nm": 101.7, "breathing_mode_per_cm": 42.7, "breathing_mode_share_of_rigid_motion": 0.95, "shear_stiffness_GPa_per_nm": 38.8, "shear_modes_per_cm": [23.4, 27.2], "gap_between_outermost_nuclei_angstrom": 0.791, "nearest_atoms": "H–O", "nearest_distance_angstrom": 2.76, "work_of_separation_J_per_m2": 0.384, "rigid_pull_angstrom_and_J_per_m2": [[-0.3595, 0.1172], [-0.1795, 0.0233], [0.0005, 0.0], [0.1805, 0.0151], [0.3605, 0.0488], [0.5405, 0.0894], [0.7205, 0.1304], [0.9005, 0.1684], [1.0805, 0.2021]], "one_layer_as_it_lies_in_the_joint": {"method": "HSE06 plus r²SCAN's spin–orbit shift", "band_gap_eV": 4.98}, "bilayer": {"method": "HSE06 plus r²SCAN's spin–orbit shift", "band_gap_eV": 4.95}}, "structure_before_relaxing": {"lattice_angstrom": [[4.7993, 0.0, 0.0], [0.0, 6.3928, 0.0], [0.0, 0.0, 29.16]], "symbols": ["Te", "O", "O", "O", "Te", "O", "O", "As", "As", "O", "O", "O", "O", "O", "H", "H", "Te", "O", "O", "O", "Te", "O", "O", "As", "O", "O", "O", "As", "O", "O", "H", "H"], "positions_angstrom": [[0.703, 0.081, 12.019], [0.869, 1.555, 10.636], [4.494, 1.623, 13.163], [3.704, 6.038, 11.516], [3.102, 4.786, 9.961], [1.304, 5.222, 10.463], [0.587, 4.33, 13.093], [1.668, 1.607, 9.072], [4.068, 3.259, 12.908], [2.095, 3.244, 8.816], [3.268, 3.312, 11.344], [2.987, 0.536, 8.887], [0.508, 1.165, 7.849], [2.908, 3.701, 14.13], [4.376, 1.043, 8.238], [1.976, 3.824, 13.741], [4.097, 4.277, 17.141], [0.305, 2.735, 15.997], [1.096, 4.713, 17.644], [4.212, 0.028, 16.067], [1.697, 5.965, 19.199], [3.495, 5.529, 18.697], [3.93, 2.803, 18.524], [0.732, 1.099, 16.252], [1.813, 3.821, 20.273], [1.531, 1.046, 17.816], [2.705, 1.114, 20.344], [3.131, 2.751, 20.088], [1.892, 0.657, 15.03], [4.291, 3.193, 21.311], [2.823, 0.534, 15.419], [0.424, 3.315, 20.922]], "layer": [0, 0, 0, 0, 0, 0, 0, 0, 0, 0, 0, 0, 0, 0, 0, 0, 1, 1, 1, 1, 1, 1, 1, 1, 1, 1, 1, 1, 1, 1, 1, 1]}, "structure": {"lattice_angstrom": [[4.7, 0.0259, 0.0], [0.0343, 6.2142, 0.0], [0.0, 0.0, 29.16]], "symbols": ["Te", "O", "O", "O", "Te", "O", "O", "As", "As", "O", "O", "O", "O", "O", "H", "H", "Te", "O", "O", "O", "Te", "O", "O", "As", "O", "O", "O", "As", "O", "O", "H", "H"], "positions_angstrom": [[0.703, 0.047, 12.133], [0.834, 1.534, 10.787], [4.362, 1.554, 13.287], [3.662, 5.864, 11.616], [3.086, 4.636, 10.076], [1.309, 5.058, 10.576], [0.542, 4.167, 13.141], [1.568, 1.573, 9.231], [3.941, 3.15, 13.004], [2.1, 3.135, 8.94], [3.184, 3.187, 11.462], [2.837, 0.489, 9.054], [0.39, 1.222, 8.061], [2.808, 3.635, 14.184], [4.199, 1.012, 8.46], [1.878, 3.745, 13.81], [4.02, 4.215, 17.027], [0.361, 2.708, 15.873], [1.095, 4.612, 17.543], [4.181, 0.095, 16.018], [1.672, 5.84, 19.083], [3.449, 5.419, 18.584], [3.89, 2.728, 18.373], [0.783, 1.112, 16.156], [1.886, 3.773, 20.105], [1.539, 1.075, 17.698], [2.624, 1.127, 20.22], [3.155, 2.689, 19.928], [1.915, 0.627, 14.975], [4.333, 3.04, 21.099], [2.845, 0.517, 15.349], [0.524, 3.25, 20.699]], "layer": [0, 0, 0, 0, 0, 0, 0, 0, 0, 0, 0, 0, 0, 0, 0, 0, 1, 1, 1, 1, 1, 1, 1, 1, 1, 1, 1, 1, 1, 1, 1, 1]}, "run_times": ["r²SCAN+rVV10 relaxation of the lattice in the DFT code, 2 runs (32 atoms): 1,481 to 1,505 s each on 16 vCPUs (AMD EPYC).", "r²SCAN+rVV10 relaxation, 3 runs (16 to 32 atoms): 153 to 617 s each on 16 vCPUs (AMD EPYC, Intel Xeon).", "r²SCAN+rVV10 single points, 28 runs (32 atoms): 110 to 1,550 s each on 16 vCPUs (AMD EPYC, Intel Xeon).", "r²SCAN+rVV10 band edges, 4 runs (16 to 32 atoms): 15 to 88 s each on 16 vCPUs (AMD EPYC).", "r²SCAN spin–orbit band edges, 2 runs (16 to 32 atoms): 115 to 522 s each on 60 vCPUs (AMD EPYC, Intel Xeon).", "HSE06 band edges, 2 runs (16 to 32 atoms): 777 to 3,918 s each on 16 vCPUs (AMD EPYC)."]}